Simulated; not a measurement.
{"formula": "NaTlNpTe3", "space_group": "P2_1/m", "property": "Bader charges", "method": {"name": "r²SCAN+rVV10, with Bader's analysis of the density", "program": "our DFT code", "known_error": "In our tests on over 100 crystals, our DFT code's and VASP's mean charges of an element differed by 0.01 e in the median, and by about 0.3 e at most, in perchlorates, where our DFT code's match a calculation with all the electrons."}, "notes": ["Sites are numbered by element in the order of the structure's list, and are given only where an element's atoms differ by 0.05 e or more.", "A Bader charge is not an oxidation state: in a salt it's usually smaller, and in an alloy it also counts how the atoms share the space.", "Our own script averages the atoms' charges, and gives any maximum of the density on a bond between two like atoms of a non-metal or metalloid to those atoms.", "The values leave out spin–orbit coupling.", "The remaining notes are on the crystal's structure and ground state.", "A partly filled 5f shell has several states in r²SCAN, and a calculation can end in one that is up to 0.1 eV per atom above the lowest, with another gap and another ranking of the magnetic orders.", "The ground state's moments on neptunium are the spins alone, without the orbital moments that spin–orbit coupling brings. The real moments on neptunium, and their order, may be quite different, or they may vanish.", "The ground state leaves out spin–orbit coupling, which may narrow or close its gap.", "r²SCAN+rVV10 can choose the wrong magnetic order, or give one to a crystal that really has none."], "caution": "Some of these results are doubtful; see the notes after them.", "structure": {"cell": {"a": 8.374, "b": 4.477, "c": 10.783, "beta": 93.45}, "sites": [["Na", "2e", 0.2392, 0.25, 0.4907], ["Tl", "2e", 0.933, 0.25, 0.8364], ["Np", "2e", 0.5818, 0.25, 0.182], ["Te", "2e", 0.294, 0.25, 0.9884], ["Te", "2e", 0.5729, 0.25, 0.6736], ["Te", "2e", 0.8916, 0.25, 0.3306]], "relaxed_in": "r²SCAN+rVV10", "starting_structure": "a calculated one from the Alexandria database"}, "values": {"mean_charges_e": null}, "ground_state": {"method": "r²SCAN+rVV10", "program": "our DFT code", "energy_above_hull_meV_per_atom": 59, "magnetic_order": "antiferromagnetic"}, "notes_on_the_results": {"notes": ["A run for this analysis departs from the ground state's: a moment differs by 0.17 μB. So one of the two isn't converged, or they are in different states. For that reason its figures, which follow, don't count as the crystal's values.", "Bader charges, in e, as each element's mean: Na +0.85, Tl +0.46, Np +1.65 and Te −0.99.", "Where an element's atoms differ, their charges by site are: Te1 −0.88, Te2 −1.06 and Te3 −1.01.", "The atoms' regions have mean volumes, in Å³, of: Na 10.5, Tl 31.4, Np 22.9 and Te 45.7.", "The remaining notes are on the crystal's structure and ground state.", "Against the structure on which the magnetic orders were first compared, the lowest one's relaxation shifts atoms by up to 0.05 Å.", "In r²SCAN+rVV10, a gap as narrow as this crystal's is often half the real one, or less."]}, "run_times": {"this_property": ["Our DFT code, r²SCAN+rVV10 single point with Bader charges (24 atoms, 60 k-points, spin-polarised): 6.3 min on 16 vCPUs (Intel Xeon)."]}}